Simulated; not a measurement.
{"material": "amorphous Hf₄₈Y₂₀Al₁₇La₁₅ oxide", "nominal_atomic_percent": {"Al": 6.2, "Hf": 17.52, "La": 5.47, "O": 63.5, "Y": 7.3}, "how_its_cells_were_made": "The learned potential PET-MAD-S 1.6 cooled 6 melts of about 99 atoms (starting temperature 4200 to 4500 K) at 93 to 99 K/ps, with its pressure corrected to DFT's, to 45% of their starting temperature, and then to 300 K in a few ps. VASP, in r²SCAN+rVV10 without spin, then relaxed each glass's atoms and volume at 0 K. Springs kept the hot anions from pairing. So fast a quench leaves more disorder than a real glass has, and the composition may really crystallise or unmix.", "cell": "Number 6 of 6. One cell's values scatter about the glass's.", "atoms_in_the_cell": {"Al": 6, "Hf": 18, "La": 5, "O": 63, "Y": 7}, "structure": {"method": "A learned potential's quench, last relaxed in r²SCAN+rVV10 by our DFT code.", "cubic_cell_side_angstrom": 10.928, "positions_angstrom": {"Al": [[7.78, 0.49, 0.4], [7.3, 4.61, 5.52], [2.09, 4.05, 5.29], [3.68, 7.29, 1.77], [8.41, 8.25, 1.13], [2.88, 3.76, 1.0]], "Hf": [[10.89, 7.67, 8.06], [6.93, 10.2, 5.64], [2.42, 0.59, 0.82], [7.9, 10.3, 8.5], [4.0, 9.89, 4.02], [0.91, 1.02, 4.14], [5.37, 10.05, 1.02], [10.72, 9.97, 10.37], [10.51, 2.27, 0.94], [9.42, 1.32, 6.27], [8.52, 3.16, 9.05], [9.95, 4.99, 6.6], [8.2, 5.36, 1.08], [4.71, 0.49, 8.87], [5.03, 4.69, 3.47], [6.54, 7.63, 3.68], [4.79, 8.01, 7.08], [0.89, 8.35, 2.21]], "La": [[7.64, 6.7, 8.65], [3.76, 4.86, 8.48], [4.66, 1.88, 5.99], [5.64, 3.1, 0.22], [7.78, 2.07, 3.19]], "O": [[9.0, 10.85, 10.11], [1.18, 3.06, 4.19], [6.88, 8.77, 7.48], [4.97, 6.5, 2.66], [1.01, 1.29, 2.12], [7.56, 4.63, 10.17], [0.76, 8.35, 6.36], [0.21, 7.07, 3.64], [3.45, 6.54, 6.78], [9.89, 1.47, 4.3], [6.45, 6.0, 4.88], [3.19, 2.25, 0.14], [10.12, 5.74, 8.59], [5.86, 0.15, 7.24], [8.92, 10.24, 6.55], [0.8, 5.23, 5.7], [0.47, 0.76, 6.35], [7.59, 1.24, 5.38], [9.36, 3.57, 2.05], [3.84, 10.62, 10.54], [9.4, 8.7, 8.97], [7.44, 9.68, 1.07], [3.86, 9.3, 8.25], [3.25, 8.92, 5.67], [0.96, 9.48, 8.82], [0.53, 9.82, 3.67], [2.96, 0.92, 7.95], [3.79, 4.89, 10.91], [10.11, 8.73, 1.03], [6.28, 1.01, 1.42], [2.79, 0.49, 4.9], [5.11, 2.47, 8.79], [8.31, 1.36, 8.05], [4.05, 3.48, 2.31], [7.93, 7.07, 10.88], [8.01, 7.05, 2.43], [1.52, 9.61, 0.62], [2.85, 8.21, 3.12], [9.47, 7.0, 6.51], [10.16, 3.05, 7.34], [2.84, 3.3, 6.65], [3.69, 10.82, 2.19], [9.14, 0.96, 1.53], [8.97, 4.49, 4.85], [2.03, 6.97, 1.08], [4.46, 8.23, 0.51], [7.82, 4.51, 7.24], [5.38, 6.67, 8.48], [5.48, 0.23, 4.52], [5.46, 9.07, 2.76], [10.21, 3.27, 10.11], [6.72, 4.31, 2.14], [1.5, 6.94, 9.15], [1.76, 4.05, 9.16], [3.2, 5.09, 4.38], [5.57, 8.62, 5.24], [10.13, 5.83, 1.19], [6.4, 10.65, 9.91], [7.94, 9.04, 4.28], [0.66, 0.94, 10.42], [6.05, 3.5, 4.87], [1.14, 3.92, 1.3], [7.7, 2.13, 10.51]], "Y": [[2.82, 8.47, 10.03], [0.61, 5.36, 10.44], [2.21, 7.07, 5.09], [2.03, 10.17, 6.89], [10.84, 4.81, 3.13], [1.2, 2.26, 8.36], [9.96, 8.61, 4.97]]}}, "density": {"method": "The volume that VASP's r²SCAN+rVV10 gave after the learned potential's quench.", "known_error": "It was 4% from the measured density (root mean square) in 45 oxide glasses and dense films.", "g_per_cm3": 7.25}, "thermal_conductivity": {"method": "Calculated by the harmonic theory of Allen and Feldman, in r²SCAN+rVV10 without spin, by our plane-wave PAW DFT code. That relaxed the cell's atoms again at its volume, to 0.003 eV/Å, and found its force constants by perturbation theory, at 500 eV and Γ. They were interpolated to 4×4×4 wavevectors, with the long-ranged forces of the Born charges. A mode's diffusivity sums its couplings to the others by the heat flux, and we gave that sum's delta function a Gaussian's standard deviation of 1.1 meV, which is four spacings of the lower half of the modes. The modes have Bose–Einstein statistics, and the structure is frozen at every temperature. Anharmonicity, the long free paths of sound waves, any electrons' heat and a film's interfaces are left out.", "known_error": "It usually reads low, and it failed its check on films. For about 55 bulk oxide glasses at room temperature, it gave a median 0.8 of the measured value, and 0.65 to 1.1 for eight in ten. About a quarter of those were measured as diffusivities, which we multiplied by our own heat capacities. For 19 oxide and nitride films the median was 0.8 too, but that range was 0.5 to 1.6, and it predicted the changes between one laboratory's films no better than assuming none. In–Zn and In–Ga–Zn oxides read 0.45 to 0.75, and no oxide of Hf or Zr could be checked. Other temperatures are nearly unchecked, and the cold values can be much lower still, as Si₃N₄'s was at 100 K.", "at_300_k_w_per_m_k": 0.803, "along_x_y_and_z_at_300_k_w_per_m_k": [0.804, 0.791, 0.814], "by_temperature_w_per_m_k": {"100 K": 0.399, "150 K": 0.55, "200 K": 0.663, "250 K": 0.745, "300 K": 0.803, "400 K": 0.875, "500 K": 0.915, "600 K": 0.939}}, "dielectric_response": {"method": "Perturbation theory in r²SCAN+rVV10 by our DFT code, on a shifted 2×2×2 mesh, with the ions' part from the harmonic modes at Γ. One soft mode can dominate that part in a cell.", "known_error": "These weren't themselves checked against measurements. In 356 oxide cells both constants were a median 2% above those of a method in VASP, whose static constant erred by about 25% against measured oxides. That one was 1.6 to 1.8 times too high for five of nine films with much La or Zr, and only 0.4 to 0.6 of the four highest measured constants, those of Nb₂O₅, SrTa₂O₆, LaLuO₃ and a bismuth borate.", "electronic_dielectric_constant": 3.97, "static_dielectric_constant": 17.0, "mean_born_charges_e": {"Al": 2.86, "Hf": 4.79, "La": 4.14, "O": -2.4, "Y": 3.85}}, "run_times": ["r²SCAN+rVV10 relaxation, perturbation theory with a field and Allen–Feldman sums in our DFT code (99 atoms): 666 s on 16 vCPUs (AMD EPYC)."]}